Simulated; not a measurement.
{"formula": "Sr3Pt4Ga2", "space_group": "C2/m", "property": "electric field gradients and quadrupole couplings", "method": {"name": "r²SCAN", "program": "our DFT code", "known_error": "These runs use's own PAW data, which differ from the ground state's."}, "notes": ["The gradients are for atoms at rest. Vzz is the tensor's principal value of largest size. A coupling is the size of eQVzz/h, for the isotope's tabulated quadrupole moment Q (Stone, IAEA, INDC(NDS)-0833, 2021). A site's number counts its element's sites in the structure's order.", "Spin–orbit coupling is left out, which can move the gradients at and beside Pt. In our tests it moved some heavy elements' by next to nothing, and Bi's in Bi₂Se₃ by over half."], "caution": "Some of these results are doubtful; see the notes after them.", "values": {"sites": {"Sr1": {"Vzz_1e21_V_per_m2": -5.29, "asymmetry": 0.58, "isotope": "87Sr", "quadrupole_coupling_size_MHz": 39.0, "highest_NQR_line_MHz": 6.32}, "Sr2": {"Vzz_1e21_V_per_m2": 3.6, "asymmetry": 0.02, "isotope": "87Sr", "quadrupole_coupling_size_MHz": 26.5, "highest_NQR_line_MHz": 4.42}, "Pt1": {"Vzz_1e21_V_per_m2": 12.5, "asymmetry": 0.58, "Vzz_axis": "at 83° to its shortest bond (to Ga)"}, "Pt2": {"Vzz_1e21_V_per_m2": 23.8, "asymmetry": 0.09, "Vzz_axis": "at 76° to its shortest bond (to Ga)"}, "Ga": {"Vzz_1e21_V_per_m2": 5.94, "asymmetry": 0.63, "isotope": "69Ga", "quadrupole_coupling_size_MHz": 24.6, "highest_NQR_line_MHz": 13.1}}}, "structure": {"cell": {"a": 11.259, "b": 4.39, "c": 8.708, "beta": 108.72}, "sites": [["Sr", "2a", 0, 0, 0], ["Sr", "4i", 0.3747, 0, 0.3018], ["Pt", "4i", 0.1048, 0, 0.4264], ["Pt", "4i", 0.2812, 0, 0.9231], ["Ga", "4i", 0.3244, 0, 0.6611]], "relaxed_in": "r²SCAN", "starting_structure": "a calculated one from the Alexandria database"}, "ground_state": {"method": "r²SCAN", "program": "our DFT code", "energy_above_hull_meV_per_atom": 46, "magnetic_order": "none"}, "repeats": [{"of": "a calculation of field gradients", "report": ["Electric field gradients at Pt, by VASP in r²SCAN, for the crystal at rest. Vzz is the tensor's principal value of largest size, in 10²¹ V/m², and η its asymmetry. Every atom is held where it was in our DFT code's calculation of the field gradients.", "Pt1: Vzz = +14.9 at 82° to its shortest bond (to Ga) and η = 0.16.", "Pt2: Vzz = +29.5 at 78° to its shortest bond (to Ga) and η = 0.29.", "Of these sites Pt2 counts, since its gradient is the largest.", "Vzz at other sites: Sr1 −5.56, Sr2 +3.81, Ga +5.44.", "Spin–orbit coupling is left out, which can move the gradients at and beside Pt.", "The number of sites follows from the structure, which the repeat holds, so it isn't checked.", "In our repeats of about 150 crystals, VASP's gradients of over 10²¹ V/m² at Os to Hg differed in size from those of our DFT code by a median 19%, and were the larger four times in five."]}], "notes_on_the_results": {"notes": ["By Löwdin's projections in our DFT code, Pt1's d orbitals hold 9.11 electrons, and dxy + dx²−y² − (dxz + dyz)/2 − dz² is −0.01, with z along the axis of Vzz; Pt2's d orbitals hold 9.15 electrons, and dxy + dx²−y² − (dxz + dyz)/2 − dz² is −0.07, with z along the axis of Vzz. These counts move charge from anions to cations, so they compare only between sites with like neighbours, and to about 0.03 electron. A positive imbalance makes Vzz more positive, but uneven p orbitals, which aren't counted, often outweigh it.", "The gradient at Pt1 and Pt2 is what is left of large parts that cancel.", "At Sr1, Sr2 and Ga, a coarser mesh of k-points may change the gradient by up to a quarter, or by 0.04 × 10²¹ V/m² where it is small.", "We haven't compared a gradient at Pt1 and Pt2 with measurement, so the known error doesn't cover it.", "The remaining notes are on the crystal's structure and ground state.", "Another structure of this formula, one from Alexandria in space group C2/m too but with its atoms arranged differently, lies 17 meV per atom below the crystal."]}, "run_times": {"this_property": ["Our DFT code, r²SCAN single point with electric field gradients (9 atoms, 2,304 k-points): 90 s on 16 vCPUs (Intel Xeon).", "Our DFT code, r²SCAN single point with electric field gradients on a coarser k-mesh as a check (9 atoms, 972 k-points): 50 s on 4 vCPUs (Intel Xeon).", "Our DFT code, r²SCAN single point (9 atoms, 480 k-points): 10 s on 16 vCPUs (AMD EPYC).", "Together these used 30 vCPU-minutes."]}}